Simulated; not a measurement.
{"formula": "Zr2Cu3Zn", "space_group": "P6_3/mmc", "property": "orbital make-up of the electronic states", "method": {"name": "r²SCAN, with Löwdin's projections of the states", "program": "our DFT code", "known_error": "In our tests on 61 crystals, our DFT code and VASP agreed within 0.05 eV on a centre and 1 point on a share nine times in ten, but another choice of orbitals often changes a share by 10 to 60% of itself, and typically moves a centre by 0.1 eV, or by 0.3 for an early metal's d and 0.7 for a metal's p."}, "notes": ["Our DFT code projects the states on free atoms' orbitals, made orthogonal by Löwdin's method, and our own script averages over energy, so counts and shares are approximate.", "A shell's centre is the mean energy of the middle 80% of its filled states, over all its element's atoms, and its marks are the means around their 10% and 90% points. Its count includes its share of the bonds, so a formally empty shell has one too.", "In our tests against measurement (in arXiv:1505.05245 and arXiv:2007.11150), r²SCAN put the d states of Zn and Cd 1.6 to 3.2 eV too high.", "Energies are from the Fermi level, and states are counted down to −12 eV, or −17 for Zr 4d and Zn 3d. A shell may have gaps between its marks, so its centre is a mean and needn't be a level. Weight in a distant band can pull a mark far out, and the centre too.", "Densities of states are of both spins, and are converged to about 5%, except beside narrow peaks and in dips. Those at the Fermi level are averaged over about 0.1 eV, so beside a steep edge they take in its tail.", "The rest of the states lies in shells that aren't named, such as most elements' outer s, or in no orbital, as between the atoms. Most metals' empty p shells aren't projected on, so their neighbours' counts and shares take in part of that weight.", "The remaining notes are on the crystal's structure and ground state.", "r²SCAN can give a metal moments that are too large, or that the real one lacks, and can choose the wrong order."], "structure": {"cell": {"a": 5.122, "c": 8.145}, "sites": [["Zr", "4f", "1/3", "2/3", 0.0562], ["Cu", "6h", 0.831, 0.662, 0.25], ["Zn", "2a", 0, 0, 0]], "relaxed_in": "r²SCAN", "starting_structure": "a calculated one from the Alexandria database"}, "values": {"filled_shells": {"Zr 4d": {"electrons_per_atom": 3.3, "centre_eV": -1.74, "lower_mark_eV": -4.8, "upper_mark_eV": -0.2}, "Cu 3d": {"electrons_per_atom": 9.7, "centre_eV": -3.17, "lower_mark_eV": -4.1, "upper_mark_eV": -2.1}, "Zn 3d": {"electrons_per_atom": 9.9, "centre_eV": -7.23, "lower_mark_eV": -7.4, "upper_mark_eV": -6.9}}, "states_at_the_fermi_level_per_eV_per_atom": 0.81, "mean_states_per_eV_per_atom_in_ranges_from_the_fermi_level": {"−1.5 to 0 eV": 0.74, "−0.3 to 0 eV": 0.92, "0 to 0.3 eV": 0.69, "0 to 1.5 eV": 0.62}, "shares_at_the_fermi_level_percent": {"Zr 4d": 64, "Cu 3d": 11, "the rest": 25}, "states_at_the_fermi_level_per_eV_per_atom_of_its_element": {"Zr 4d": 1.54, "Cu 3d": 0.17, "Zn 3d": 0.02}}, "ground_state": {"method": "r²SCAN", "program": "our DFT code", "energy_above_hull_meV_per_atom": 55, "magnetic_order": "ferromagnetic"}, "notes_on_the_results": {"notes": ["Within 1.5 eV of the Fermi level the density of states, per eV and atom and averaged over about 0.1 eV, is highest (1.14) at −0.35 eV. It stays above half of that from −0.97 to +0.23 eV. Within 1.5 eV of the Fermi level it is lowest (0.25) at the upper end of that range."]}, "run_times": {"this_property": ["Our DFT code, r²SCAN single point with density of states (12 atoms, 320 k-points, 1,800-point k-mesh for the density of states, spin-polarised): 51 s on 16 vCPUs (Intel Xeon)."]}}